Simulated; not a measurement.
{"property": "adsorption energy", "adsorbate": "H", "adsorbate_name": "hydrogen atom", "adsorbate_formula": "H", "surface": "bare NiO(100)", "series": ["Adsorption of single atoms on bare NiO(100), changing the element", "Adsorption of H on bare oxides, changing the oxide"], "definition": "The energy of the slab with one adsorbate, less those of the relaxed clean slab and the free adsorbate, so that a negative one means binding. It has no zero-point, thermal or spin–orbit term.", "method": "Plane-wave PAW DFT, with a dipole correction and Gaussian smearing of 0.01 eV, extrapolated to none. r²SCAN+rVV10 relaxed the slabs at a cutoff of 570 eV with the Γ point. rev-vdW-DF2, RPBE-D3 and HSE06-D3 are self-consistent single points on those structures, at 510 eV. D3 is the dftd3 library's, with zero damping for RPBE and Becke–Johnson damping for HSE06. The free adsorbate is in a box, at Γ. The DFT code's cutoffs are the middle of a smooth edge, and its single points have its search for lower electronic states. Its runs with the adsorbate are spin-polarised, with a free moment.", "slab": "The slab was cut from the bulk crystal, with 3 planes, of which the lowest is held. Its (111) planes of Ni have opposed moments, and the lattice is cubic, at that state's relaxed volume. Its back is bare and relaxed. Its cell has 48 Ni and 48 O, and one adsorbate on one side, which is 0.73 per nm².", "search": "The learned potential PET-MAD with D3 and another learned potential proposed poses from 128 starts and 8 further moves. DFT took a few steps in 8 trials, and went on to relax 3. The search didn't look for reactions with the surface or for sites beneath it, which may lie lower. Starts were put in contact, so a barrier may lie between the gas and a structure here.", "known_errors": "Against 25 measured energies of small molecules on bare MgO, TiO₂ and ZnO, r²SCAN+rVV10 passed our check. It missed them by 0.12 eV on average (20% of their mean), always binding too strongly, and changes between like cases by 0.08 eV (23%). The other methods' errors in the energies were 9% in rev-vdW-DF2, 17% in RPBE-D3, 24% in HSE06-D3 and 19% in ωB97M-V. None of those adsorbates was a radical or a reactive fragment, so this case counts as unchecked. In 76 adsorptions of molecules on silicon and, less often, its oxide and nitride, mostly weak ones, the mean differences from our values corrected to CCSD(T) were 8% (0.05 eV) for r²SCAN+rVV10, 10% for rev-vdW-DF2, 12% for ωB97M-V, 15% for RPBE-D3 and 17% for HSE06-D3. In 70 random cases, two searches that were at least as thorough as this one differed by over 0.05 eV in five (by up to 1.2 eV, or about 50%), and in a sixth only one of them found a minimum with the molecule whole. So a lower structure is missed in a few per cent or more. In 25 cases, 1.3 to 2 times the area moved the energy by 0.02 eV on average (1%), and 0.19 at most. In 27 cases on nine crystalline faces, a slab half as thick again moved it by 0.01 eV on average (1%) and 0.08 at most, but on rutile TiO₂(110) the thickness moved it by up to 0.3 eV (12%).", "notes": ["No Hubbard U is applied to Ni."], "adsorption_energy_eV": {"r²SCAN+rVV10": -1.58, "rev-vdW-DF2": -2.02, "RPBE-D3": -1.78, "HSE06-D3": -1.07}, "agreement": "The 4 functionals agree on the sign. They span 0.95 eV, or 60% of r²SCAN+rVV10's value.", "the_same_from_half_of_H2_eV": {"r²SCAN+rVV10": 0.75, "rev-vdW-DF2": 0.41, "RPBE-D3": 0.5, "HSE06-D3": 1.19}, "in_r²SCAN+rVV10": {"geometry": {"about": "A bond here is a distance within 0.4 Å of the sum of two covalent radii, or 0.3 Å with H.", "binding": "It is bonded to 1 Ni of the surface.", "bonds_to_the_surface": {"adsorbate H to surface Ni (which had bonds to 5 O)": {"ang": [1.43], "bond_index_ICOBI": [0.71]}}, "height_of_its_lowest_H_over_the_outermost_Ni_and_O_ang": 1.5, "largest_move_in_the_slab_but_for_H_ang": {"Ni": 0.08}, "shortest_distance_to_its_periodic_images_ang": 11.74}, "parts_of_the_energy_eV": {"straining_the_slab": 0.04, "joining_the_two_in_those_shapes": -1.62}, "rVV10's_term_within_the_whole_eV": -0.04, "bader_charges_e": {"net_on_the_adsorbate's_atoms": -0.08, "at_its_closest_bonds_before_and_after": {"surface Ni (which had bonds to 5 O)": [1.25, 1.16]}}, "shift_of_the_vacuum_level_on_adsorption_eV": 0.07, "moments_muB": {"free_adsorbate": 1.0, "clean_slab": 0.0, "slab_with_the_adsorbate": 1.0, "of_which_on_the_adsorbate_by_hirshfeld": 0.13, "sum_of_the_slab's_atoms'_sizes_clean_and_covered": [77.9, 77.3]}, "vibrations": {"about": "Harmonic and unscaled. The slab is fixed. Modes against the surface are rough, and those under 100 cm⁻¹ aren't listed.", "adsorbed_per_cm": [1992, 677, 676], "change_of_zero_point_energy_on_adsorption_eV": 0.21}, "other_relaxed_structures": [{"binding": "It is bonded to 1 O of the surface.", "closest_bonds": ["adsorbate H to surface O (which had bonds to 5 Ni), 0.97 Å"], "energy_from_the_same_zero_eV": -1.37}], "structure": {"about": "In Å, from the slab's nearest atom, with z along the outward normal.", "cell_ang": [[11.737, 0.0, 0.0], [0.0, 11.737, 0.0], [0.0, 0.0, 21.0]], "adsorbate": ["H 0.00 0.00 1.43"], "nearest_atoms_of_the_slab": ["Ni 0.00 0.00 0.00", "O 1.46 1.46 -0.09", "O 1.46 -1.46 -0.09", "O -1.46 -1.46 -0.09", "O -1.46 1.46 -0.09", "Ni 2.92 0.00 -0.09", "Ni -0.01 -2.93 -0.09", "Ni -0.01 2.93 -0.09", "Ni -2.93 0.00 -0.09", "O 0.01 0.00 -2.11"]}}, "orbital_levels_from_the_vacuum_eV": {"about": "A thin slab's edges differ from a thick crystal's, and may be those of either face. An empty level within 1.2 eV of the vacuum is left out.", "r²SCAN+rVV10": {"clean_slab_over_the_whole_zone": {"highest_filled": -4.78, "lowest_empty": -2.9}, "free_adsorbate": {"highest_filled": -7.98}, "with_the_adsorbate_on_the_mesh": {"highest_filled": -4.84, "lowest_empty": -3.62, "shares_of_those_on_the_adsorbate": [0.0, 0.29]}}, "HSE06": {"clean_slab_over_the_whole_zone": {"highest_filled": -5.59, "lowest_empty": -2.0}, "free_adsorbate": {"highest_filled": -8.71}, "with_the_adsorbate_on_the_mesh": {"highest_filled": -5.64, "lowest_empty": -3.04, "shares_of_those_on_the_adsorbate": [0.0, 0.38]}}}, "runs_below": "They are those on the slab with its adsorbate, and any that ran out of memory. The references' had like inputs, and are left out with their warnings. The first steps were stopped after six on purpose, which the DFT code can call a failure.", "run_times": ["relaxations with a learned potential, and not DFT (97 atoms): 4 s on one shared H100.", "search for poses with the learned potential PET-MAD-S 1.6.0 and D3 (97 atoms): 800 s on 16 vCPUs (AMD EPYC).", "r²SCAN+rVV10 first steps from several poses in the DFT code, 2 runs (97 atoms): 646 to 751 s each on 8 vCPUs (AMD EPYC).", "r²SCAN+rVV10 relaxation, 2 runs (97 atoms): 145 to 181 s each on 8 vCPUs (AMD EPYC).", "r²SCAN+rVV10 forces at displaced structures, for vibrations, in the DFT code (97 atoms): 619 s on 8 vCPUs (AMD EPYC).", "r²SCAN+rVV10 single point, 2 runs (97 atoms): 341 to 462 s each on 8 vCPUs (AMD EPYC, Intel Xeon).", "rev-vdW-DF2 and RPBE single points (97 atoms): 502 s on 8 vCPUs (AMD EPYC).", "HSE06 single point (97 atoms): 30 s on one H200."]}